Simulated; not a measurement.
{"formula": "BaNdGaO4", "space_group": "P2_12_12_1", "property": "point defect", "of": {"defect": "K on Ba's site"}, "method": {"name": "r²SCAN supercell at one k-point, searched from several starting structures in PBEsol, corrected for its size, and set against HSE06's band edges", "program": "VASP 6.6.1, with our DFT code for the band edges and the permittivity, and pydefect 0.10.1 for the correction", "known_error": "Twenty-four acceptors' levels were 0.26 eV from measured ones on average, and mostly too deep, and localised holes were up to 0.8 eV too deep; formation energies were 0.5 eV off for Schottky and Frenkel pairs, nearly all in halides, and a like calculation of neutral oxygen vacancies was 0.8 eV off."}, "notes": ["Charges from +1 to −1 were calculated, in a supercell of 112 atoms whose images lie 12.2 Å apart. There, at one mean-value k-point, away from Γ, VASP relaxed ten defect structures with PBEsol, and then, with r²SCAN, the best at each charge that the defect held. A relaxation stops, often at its first step in the second functional, once it is predicted to gain under 4 meV more in the first or 8 meV in the second, and that gain is counted. One that runs out of steps may have up to 50 meV left. The size correction (after Kumagai and Oba) uses a static permittivity of 17.2 to 19.2 by axis.", "Aligned by the mean electrostatic potential, HSE06's valence-band top lies 0.76 eV below r²SCAN's, and its conduction-band bottom 0.23 eV above r²SCAN's, whose gap is 4.49 eV with the supercell's settings. The 4f electrons of Nd are held in the core, so any band edge, level or trapping that they would bring is left out. Unless it is said below, a deep level stays put while those edges move, so its depth changes by that edge's shift.", "The remaining notes are on the crystal's structure and ground state.", "Nd is calculated as trivalent, with its 4f electrons held in the core, so their moment and levels are left out. Its PAW file is pslibrary's, regenerated with an added f projector that was set by agreement with VASP.", "The gap in r²SCAN is usually too narrow, but the 4f levels that are left out, above all Pr's and Tb's, can really lie inside a wide gap, and make the real one narrower still."], "caution": "Some of these results are doubtful; see the notes after them.", "structure": {"cell": {"a": 5.861, "b": 7.113, "c": 9.942}, "sites": [["Ba", "4a", 0.0058, 0.0797, 0.4211], ["Nd", "4a", 0.0136, 0.2476, 0.7996], ["Ga", "4a", 0.0134, 0.5347, 0.4172], ["O", "4a", 0.0009, 0.9017, 0.9227], ["O", "4a", 0.1648, 0.7504, 0.4707], ["O", "4a", 0.2436, 0.4469, 0.3036], ["O", "4a", 0.2445, 0.9859, 0.183]], "relaxed_in": "r²SCAN", "starting_structure": "a measured one from the Crystallography Open Database"}, "values": {"host_band_gap_eV": 5.47, "stable_charges": [1, 0, -1], "transition_levels": [{"charges": "+1/0", "above_valence_band_eV": null, "below_conduction_band_eV": null}, {"charges": "0/-1", "above_valence_band_eV": 0.91, "below_conduction_band_eV": 4.57, "kind": "hole localised at the defect"}], "formation_energy_with_fermi_level_at_valence_band_top_eV": {"+1": 1.08, "0": 1.42, "-1": 2.32}, "formation_energy_with_fermi_level_in_mid_gap_eV": -0.42, "growth_for_these_energies": {"favours_the_defect": "most", "chemical_potentials_from_elements_at_0_K_eV": {"K": -1.74, "Ba": -4.72}, "in_equilibrium_with": ["O₂ gas at 1000 K and 1 bar", "solid Nd₂O₃ from the Materials Project", "solid KGaO₂ from the Materials Project"]}, "unpaired_electrons": {"+1": 0, "0": 1, "-1": 0}, "capture_of_a_carrier": {"charge_before": 0, "captures": "electron", "zero_phonon_line_eV": 4.57, "relaxation_energy_eV": 1.33, "mean_phonon_energy_meV": 49, "huang_rhys_factor": 27.0, "classical_barrier_to_nonradiative_capture_eV": 1.96, "emission_peak_if_radiative_eV": 3.24, "emission_width_at_300_K_eV": 0.7}}, "ground_state": {"method": "r²SCAN", "program": "our DFT code", "energy_above_hull_meV_per_atom": 0, "magnetic_order_without_4f_moments": "none"}, "notes_on_the_results": {"notes": ["The level (+1/0) isn't settled, since if the localised hole comes out too deep, it comes out too near the valence band. The crossing (+1/−1) doesn't depend on that, and lies 0.62 eV above the valence-band top. At the level (0/−1) the hole is localised on a pair of O that were 2.77 Å apart. Its energy is taken from the orbital that it empties, in the distorted cell with that orbital filled, since r²SCAN would spread it out, and moves with the valence-band top from r²SCAN to HSE06.", "At a charge of −1, it has 9 O at 2.65 to 3.21 Å and 1 Ga at 3.19 Å, where Ba had 9 O at 2.57 to 3.18 Å and 1 Ga at 3.24 Å. At a charge of +1, it has 11 O at 2.73 to 3.33 Å and 3 Ga at 3.18 to 3.31 Å, where Ba had 11 O at 2.57 to 3.40 Å and 3 Ga at 3.24 to 3.40 Å, and one O atom has moved 1.0 Å off its site, and two O have formed a bond of 1.56 Å. At a charge of 0 the defect has the localised hole. It is shared by two O, which close from 2.77 to 2.39 Å and hold 50% and 34% of its orbital.", "At a charge of 0 the defect can capture an electron from the conduction-band bottom, which frees 4.57 eV. The atoms then move, by 3.7 amu^½ Å in mass-weighted distance, and give 1.33 eV to phonons, so the emission peaks at 3.24 eV. Of that relaxation, 0.29 eV is the correction for the cell's size, mostly for the ions' polarisation beyond it. The motion and its forces are only those within the cell. By the forces that set off that motion, the phonons' mean energy is 49 meV, and so the Huang–Rhys factor is 27. That makes the band 0.60 eV wide at half its height in the cold, and 0.70 eV at 300 K. The two states' parabolas cross 2.0 eV up, which is the classical barrier to capture without light. Any error in HSE06's gap passes into these energies. Stiff modes rule the phonons' mean energy, so the Huang–Rhys factor is a lower bound. The electron is taken from its band's edge, though by this method it first traps itself in this crystal, by 0.83 eV, which would lower the zero-phonon line by as much. In our tests in GaN, this method's emission peaks were 0.15 to 0.9 eV too low.", "By this method a hole also traps itself in the perfect crystal, by 0.59 eV, so no more than the rest of its depth binds it to the defect.", "These numbers aren't settled, and are only for information. Counted from the valence-band top, the runs put the level (+1/0) at 0.34 eV.", "O₂ is taken as no richer than at 1000 K and 1 bar, and all else is at 0 K. With the Fermi level less than 3.15 eV below the conduction-band bottom its energy is below zero, so it would form until it had pushed the Fermi level back.", "The charge 0 is stable by only 0.28 eV, which is within this method's error, so it may not be stable at all. This K has no valence electron left to give once the defect's charge is −1, so at +1 the further holes are on the host's atoms. Only the nearest neighbours are listed, so longer bonds may be left out. HSE06 often makes so wide a gap too narrow, by a few tenths of an eV or, in the widest, by over 2 eV, so levels may lie further from one edge or both than is given, and one just inside the true gap may be missed. The edges' error also passes into the formation energies of charged states, and of those with a shallow or localised carrier."]}, "run_times": {"this_property": ["Our DFT code, r²SCAN single point (28 atoms, 24 k-points): 18 s on 4 vCPUs (AMD EPYC).", "Our DFT code, HSE06 single point with band energies (28 atoms, 18 k-points, bands at 2 k-points): 4.8 min on 16 vCPUs (Intel Xeon).", "Our DFT code, r²SCAN single point with band energies (28 atoms, 60 k-points, bands at 4 k-points): 39 s on 4 vCPUs (AMD EPYC).", "Our DFT code, r²SCAN DFPT Γ-point phonons, permittivity and Born charges with their ground state (28 atoms, 24 k-points, 96-point k-mesh for the field's response in a reduced basis): 17 min on 16 vCPUs (AMD EPYC).", "pydefect, finite-size charge corrections, 20 runs: 2 to 5 s each on 4 vCPUs (AMD EPYC), summing to 64 s.", "Its runs, timed or not, include those on the perfect crystal, and any on an element, but not those behind its hull of competing phases."]}}